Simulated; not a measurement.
{"formula": "TlCuInF6", "space_group": "Imma", "property": "refractive index and optical absorption", "method": {"name": "r²SCAN by independent particles, moved to HSE06's gap, without excitons, local fields, phonons or spin–orbit coupling", "program": "dft", "known_error": "We have no test on magnets, and in our tests on 54 other crystals with direct gaps over 1.2 eV, it missed the refractive index measured below the gap by 3% on average."}, "notes": ["The onsets share the error of HSE06's gap. In our tests on 44 magnetic insulators of 3d metals, HSE06 missed the measured gap, mostly an edge of absorption, by 0.7 eV on average, and was usually too wide.", "The remaining notes are on the crystal's structure and ground state.", "r²SCAN can choose the wrong magnetic order, or give one to a crystal that really has none."], "caution": "Some of these results are doubtful; see the notes after them.", "structure": {"cell": {"a": 7.146, "b": 7.787, "c": 11.087}, "sites": [["Tl", "4e", 0, 0.25, 0.5368], ["Cu", "4c", 0.25, 0.25, 0.25], ["In", "4a", 0, 0, 0], ["F", "4e", 0, 0.25, 0.2944], ["F", "4e", 0, 0.25, 0.9276], ["F", "16j", 0.2172, 0.0677, 0.114]], "relaxed_in": "r²SCAN", "starting_structure": "a calculated one from the Alexandria database"}, "values": {"refractive_index_at_long_wavelengths": 1.52, "electronic_permittivity": 2.31, "refractive_index_at_589_nm": 1.53, "refractive_index_at_589_nm_by_polarisation": {"along a": 1.56, "along b": 1.52, "along c": 1.52}, "birefringence_at_long_wavelengths": 0.039, "birefringence_at_589_nm": 0.042, "abbe_number": 53, "onset_of_direct_absorption_at_1_per_μm_eV": 4.42, "onset_above_band_gap_eV": 0.24, "onset_of_direct_absorption_at_10_per_μm_eV": 4.5, "direct_absorption_at_589_nm_per_μm": 0, "efficiency_of_an_ideal_solar_cell_0.5_μm_thick_by_direct_absorption_percent": 0.0}, "ground_state": {"method": "r²SCAN", "program": "dft", "energy_above_hull_meV_per_atom": 36, "magnetic_order": "antiferromagnetic"}, "notes_on_the_results": {"notes": ["Every transition is moved up by 3.22 eV, which makes the least direct gap 4.20 eV, as in HSE06. That is also its band gap, to within 0.02 eV.", "The transition across r²SCAN's least direct gap is forbidden or nearly so: its Kane energy 2|p|²/m is under 0.01 eV. No transition at that point up to 3.0 eV higher has a mean Kane energy of 1 eV.", "Some polarisation reaches 1 per μm at 4.42 eV, but from 4.66 to 5.16 eV none does, and only at 5.26 eV do they all. By axis, it is first reached at 5.16 eV along a, 4.42 eV along b and 4.42 eV along c. In between, the strongest absorption falls back to 0.00 per μm, at 4.84 eV.", "Up to 11 eV, the mean ε₂, smoothed by 0.1 eV, has peaks of 0.40 at 4.5 eV, 0.80 at 6.1 eV, 2.5 at 9.4 eV and 2.5 at 10.5 eV.", "The shift exceeds the gap that it corrects, so the strength of the absorption near the edge is uncertain. Where that absorption is strong, the index is uncertain too, even at long wavelengths. In a magnet one shift for all transitions is crude, and those within an ion's own shell, which colour many such crystals, are missing. If p, d or f levels of Tl form a band edge, spin–orbit coupling mixes them, which can brighten a weak or forbidden transition, though not one that parity forbids, and can shrink the spread between polarisations.", "A weaker band lies below the main absorption, and the onset at 1 per μm may be either's.", "The remaining notes are on the crystal's structure and ground state.", "Without a U, the gap in r²SCAN of a compound with moments on an open d shell can be several times too narrow."]}, "run_times": {"this_property": ["HSE06 single point with band energies (36 atoms, 18 k-points, bands at 6 k-points, spin-polarised): 2.0 min on 32 vCPUs (Intel Xeon).", "r²SCAN single point with independent-particle optics (36 atoms, 72 k-points, 36-point k-mesh for the optics, 298 bands, k·p interpolation between the k-points, spin-polarised): 2.2 min on 16 vCPUs (Intel Xeon).", "r²SCAN single point with independent-particle optics (36 atoms, 72 k-points, 1 k-point for the optics, 48 empty bands, spin-polarised): 97 s on 16 vCPUs (Intel Xeon).", "Together these used 2.1 vCPU-hours."]}}